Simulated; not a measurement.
{"formula": "La2CuAsS5", "space_group": "Cmc2_1", "property": "effective masses", "method": {"name": "r²SCAN without spin–orbit coupling or phonons, as the bare bands' conductivity masses, averaged over each edge's carriers at 300 K", "program": "The DFT code and BoltzTraP2 26.3.1", "known_error": "In our tests against HSE06 with spin–orbit coupling, r²SCAN's mean masses were 8% off for the electrons of 12 semiconductors and 13% off for the holes of nine, which were mostly too light."}, "notes": ["A carrier's mass is the harmonic mean over directions.", "The distance to the next band is the least at one k-point, among the states within 0.1 eV of the edge.", "Coordinates of k are in the reciprocal axes of the conventional cell.", "The remaining notes are on the crystal's structure and ground state.", "r²SCAN puts Cu's and Ag's filled d levels too high, so such a compound's gap is typically 0.6 to 1.1 eV too narrow, and can close."], "structure": {"cell": {"a": 4.062, "b": 17.313, "c": 11.367}, "sites": [["La", "4a", 0, 0.1175, 0], ["La", "4a", 0, 0.1215, 0.3764], ["Cu", "4a", 0, 0.2455, 0.5748], ["As", "4a", 0, 0.4098, 0.2099], ["S", "4a", 0, 0.0355, 0.6229], ["S", "4a", 0, 0.3014, 0.3625], ["S", "4a", 0, 0.3091, 0.0368], ["S", "4a", 0, 0.3538, 0.6854], ["S", "4a", 0, 0.4919, 0.3892]], "relaxed_in": "r²SCAN", "starting_structure": "a calculated one from the Alexandria database"}, "values": {"electron_mass_mₑ": 0.88, "electron_masses_by_direction_mₑ": {"along a": 0.68, "along c": 0.76, "along b": 1.6}, "electron_density_of_states_mass_mₑ": 0.83, "effective_density_of_conduction_states_at_300_K_per_cm3": 1.9e+19, "conduction_bottom_at": "zone-boundary point k = (0, 1, 0)", "distance_to_the_next_conduction_band_eV": 0.15, "hole_mass_mₑ": 0.79, "hole_masses_by_direction_mₑ": {"along b": 0.72, "along c": 0.79, "along a": 0.89}, "hole_density_of_states_mass_mₑ": 1.2, "effective_density_of_valence_states_at_300_K_per_cm3": 3.2e+19, "valence_top_at": "near k = (0.37, 1, 0)", "distance_to_the_next_valence_band_eV": 0.5}, "ground_state": {"method": "r²SCAN", "program": "dft", "energy_above_hull_meV_per_atom": 109, "magnetic_order": "none"}, "run_times": {"this_property": ["r²SCAN single point with band energies, 6 runs (18 atoms, 81 k-points): from 17 s (bands at 34 k-points) to 59 s (bands at 320 k-points) on 16 vCPUs (AMD EPYC), summing to 4.1 min.", "BoltzTraP2, band interpolation and Boltzmann transport (18 atoms, 6 bands, 529 irreducible k-points): 9 s on 4 vCPUs (Intel Xeon).", "Together these used 66 vCPU-minutes."]}}